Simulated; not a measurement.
{"formula": "La3Mg2Zn", "space_group": "P4/mmm", "property": "Bader charges", "method": {"name": "r²SCAN, with Bader's analysis of the density", "program": "our DFT code", "known_error": "In our tests on over 100 crystals, our DFT code's and VASP's mean charges of an element differed by 0.01 e in the median, and by about 0.3 e at most, in perchlorates, where our DFT code's match a calculation with all the electrons."}, "notes": ["Sites are numbered by element in the order of the structure's list, and are given only where an element's atoms differ by 0.05 e or more.", "A Bader charge is not an oxidation state: in a salt it's usually smaller, and in an alloy it also counts how the atoms share the space.", "Our own script averages the atoms' charges, and gives any maximum of the density on a bond between two like atoms of a non-metal or metalloid to those atoms.", "Electrons between the atoms, as in an electride, count as an atom's unless the density has a maximum there."], "values": {"mean_charges_e": {"La": 0.8, "Mg": -0.55, "Zn": -1.31}, "charges_of_unlike_sites_e": {"La1": 0.62, "La2": 0.89}, "mean_basin_volumes_Å3": {"La": 30.2, "Mg": 29.5, "Zn": 28.7}}, "structure": {"cell": {"a": 3.867, "c": 11.924}, "sites": [["La", "1a", 0, 0, 0], ["La", "2g", 0, 0, 0.3557], ["Mg", "2h", 0.5, 0.5, 0.1739], ["Zn", "1d", 0.5, 0.5, 0.5]], "relaxed_in": "r²SCAN", "starting_structure": "a calculated one from the Alexandria database"}, "ground_state": {"method": "r²SCAN", "program": "our DFT code", "energy_above_hull_meV_per_atom": 3, "magnetic_order": "none"}, "run_times": {"this_property": ["Our DFT code, r²SCAN single point with Bader charges (6 atoms, 486 k-points): 16 s on 4 vCPUs (AMD EPYC)."]}}